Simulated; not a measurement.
{"formula": "Cs6Cr2O7", "space_group": "P2_1/c", "property": "altermagnetism and spin splitting", "method": {"name": "r²SCAN+U (U = 1 eV on Cr)", "program": "dft", "known_error": "Its classing of a given order agreed with a second analysis for all 137 antiferromagnets in our tests, so it is as sure as the calculated order and structure."}, "notes": ["These values belong to the calculated collinear order, which may well not be the real one, and another order would have others.", "The remaining notes are on the crystal's structure and ground state.", "In our tests on oxides, the gap in r²SCAN with a U missed measured ones by 0.5 eV on average, and was about as often too wide as too narrow.", "r²SCAN+U can choose the wrong magnetic order, or give one to a crystal that really has none."], "structure": {"cell": {"a": 7.238, "b": 9.807, "c": 12.167, "beta": 125.62}, "sites": [["Cs", "4e", 0.0993, 0.215, 0.2204], ["Cs", "4e", 0.2967, 0.5263, 0.0494], ["Cs", "4e", 0.4595, 0.145, 0.0846], ["Cr", "4e", 0.1719, 0.6331, 0.6274], ["O", "2a", 0, 0, 0], ["O", "4e", 0.0012, 0.7189, 0.0687], ["O", "4e", 0.2313, 0.5828, 0.7835], ["O", "4e", 0.4228, 0.6598, 0.6386]], "relaxed_in": "r²SCAN+U (U = 1 eV on Cr)", "starting_structure": "a calculated one from the Materials Project"}, "values": {"is_altermagnet": false, "largest_spin_moment_within_a_sphere_μB": 1.47, "best_other_order_less_best_altermagnet_meV_per_magnetic_atom": -38}, "ground_state": {"method": "r²SCAN+U", "program": "dft", "energy_above_hull_meV_per_atom": 0, "magnetic_order": "antiferromagnetic"}, "notes_on_the_results": {"notes": ["In the calculated order, spins are opposed in all of the Cr–Cr pairs at 3.69 Å. The real crystal's pattern can be another.", "It isn't an altermagnet, since an inversion takes one spin's atoms to the other's, which makes the two spins' bands the same at every k-point. Of the orders that were searched, the best altermagnet lies 38 meV per Cr higher. That compares the best order of each sort on the structure and k-points of the search's rougher runs, and so leaves out what each gains by relaxing."]}}